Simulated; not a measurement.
{"formula": "SrCaFeO4", "space_group": "I4mm", "property": "magnetic ordering temperature, exchange couplings and magnons", "method": {"name": "r²SCAN linear response, with a classical Monte Carlo", "program": "The DFT code and UppASD 6.0.2"}, "notes": ["The spins are turned slightly, with all the electrons free to relax, and the energy is mapped on E = −Σ J e·e over pairs of unit vectors, so a positive J favours parallel spins.", "The response leaves out the U with which the crystal was relaxed.", "The Curie–Weiss temperature is much rougher than an ordering temperature, and can have the wrong sign where couplings compete.", "A coupling's neighbours are the number of such pairs that an atom of its first site has, on average.", "An element's sites are numbered as they come in the structure.", "The remaining notes are on the crystal's structure and ground state.", "r²SCAN+U can choose the wrong magnetic order, or give one to a crystal that really has none."], "caution": "Some of these results are doubtful; see the notes after them.", "structure": {"cell": {"a": 3.807, "c": 12.115}, "sites": [["Sr", "2a", 0, 0, 0], ["Ca", "2a", 0, 0, 0.2861], ["Fe", "2a", 0, 0, 0.6462], ["O", "2a", 0, 0, 0.4825], ["O", "2a", 0, 0, 0.8037], ["O", "4b", 0, 0.5, 0.1493]], "relaxed_in": "r²SCAN+U (U = 2.5 eV on Fe)", "starting_structure": "a calculated one from the Alexandria database"}, "values": {"curie_temperature_K": 278, "mean_field_temperature_K": 961, "curie_weiss_temperature_K": 961, "model_keeps_the_order": true, "magnon_bandwidth_meV": 288, "mean_spins_with_what_they_induce_μB": {"Fe": 3.79}, "chief_couplings": [{"pair": "Fe–Fe", "distance_Å": 3.81, "neighbours": 4, "J_meV": 73.7}, {"pair": "Fe–Fe", "distance_Å": 5.38, "neighbours": 4, "J_meV": -1.8}, {"pair": "Fe–Fe", "distance_Å": 6.63, "neighbours": 8, "J_meV": 0.28}, {"pair": "Fe–Fe", "distance_Å": 7.61, "neighbours": 4, "J_meV": -4.8}, {"pair": "Fe–Fe", "distance_Å": 11.42, "neighbours": 4, "J_meV": -5.6}]}, "ground_state": {"method": "r²SCAN+U", "program": "dft", "energy_above_hull_meV_per_atom": 26, "magnetic_order": "ferromagnetic"}, "notes_on_the_results": {"notes": ["An oxide or a halide without a gap is often a false metal, whose couplings can be far from the real crystal's.", "In this calculation it is a metal. The moment on O3 (0.16 μB) counts as induced, and not as a spin. Induced moments are by Hirshfeld's partitioning.", "All of one atom's couplings add up to: Fe +248 meV. The model fades them out between 12 and 24 Å, and each sum is of the faded ones, though the chief couplings are given whole.", "In the model this order is stable against every small turn, so no spiral, canting or other order lies lower.", "The magnons are from linear spin-wave theory without anisotropy, and the stiffness D of ħω = Dq² is 28 meV Å², the geometric mean of three principal values that run from 12 to 44. That is an exchange stiffness A of 0.49 pJ/m. But the long waves depend too much on distant couplings for that to be given as a value. The higher magnons would be broadened by the electrons' spin flips.", "The response is on a k-mesh of 1,125 points, with a smearing of 0.1 eV.", "A metal's distant couplings converge slowly. In our test on 142 metals of up to 16 atoms, by the force theorem, a k-mesh 1.5 times as fine, with the couplings faded out by 36 Å, changed the mean-field temperature by a median 1%. It changed those stiffnesses and magnon speeds that we would give as values by a median 3%, and one in ten by over 14%, and it reversed the order's stability against small turns in 9 of the metals.", "The remaining notes are on the crystal's structure and ground state.", "The Fe ions lie on a symmetry axis and, by a rough count from the net moment, may have their d level partly filled, and no run started from a Jahn–Teller distortion that alternates from ion to ion. So r²SCAN+U could have missed a gap that needs such a distortion, or an order of the orbitals or charges.", "The crystal comes out as a metal with its U, which suits insulators: a U favours moments, and an order of charges or orbitals that would open a gap can be missed."]}, "run_times": {"this_property": ["r²SCAN single point (7 atoms, 147 k-points, spin-polarised, light settings): 10 s on 4 vCPUs (AMD EPYC).", "r²SCAN single point with exchange couplings (7 atoms, 1,125 k-points, spin-polarised): 6.8 min on 4 vCPUs (Intel Xeon).", "UppASD, classical Heisenberg Monte Carlo temperature scan with the model's ground state and spin waves (1 spin and 329 couplings per cell, supercells of some thousands of spins): 7.3 min on 2 vCPUs (AMD EPYC).", "Together these used 42 vCPU-minutes."]}}